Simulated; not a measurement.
{"formula": "UPd2Si2", "space_group": "I4/mmm", "property": "magnetic ground state among collinear orders", "method": {"name": "r²SCAN", "program": "dft", "known_error": "On compounds of Ce, Yb and the actinides in our tests, it told rightly whether a magnet has a net moment or is an antiferromagnet in 29 of 41, and gave moments to 30 of 43 that have no magnetic order."}, "notes": ["The moments are spins alone, and a site's is that within a sphere whose radius is about 0.4 of its atom's shortest bond.", "The values with spin–orbit coupling rest on a further run, with no atom moved and the spins started along c. All the others leave it out.", "A partly filled 5f shell has several states in r²SCAN, and a calculation can end in one that is up to 0.1 eV per atom above the lowest, with another gap and another ranking of the magnetic orders. In our tests, r²SCAN's volumes for metals with moments on uranium ran from 4% too small to 7% too large.", "The moments on uranium are the spins alone, without the orbital moment, which opposes the spin and is usually as large or larger. The real moments on uranium, and their order, may be quite different, and in many such metals they vanish.", "The fillings of the 5f orbitals in these states weren't compared, so some of the difference between them may not be a coupling of the spins.", "DFT can miss strong correlation in the 5f bands of uranium, so the real states at the Fermi level may be quite different.", "r²SCAN can give a metal moments that are too large, or that the real one lacks, and can choose the wrong order."], "caution": "Some of these results are doubtful; see the notes after them.", "structure": {"cell": {"a": 4.096, "c": 10.255}, "sites": [["U", "2a", 0, 0, 0], ["Pd", "4d", 0, 0.5, 0.25], ["Si", "4e", 0, 0, 0.3862]], "relaxed_in": "r²SCAN", "starting_structure": "a calculated one from the Materials Project"}, "values": {"magnetic_order": "antiferromagnetic", "kind_of_order_is_decided_in_this_method": true, "net_moment_μB_per_formula_unit": 0.0, "site_moments_μB": {"U": [2.38, -2.38]}, "with_spin_orbit": {"sizes_of_spin_moments_μB": {"U": 2.19}}, "without_it_on_the_same_k_points": {"sizes_of_spin_moments_μB": {"U": 2.38}}, "list_of_orders": [{"order": "the ground state's order (spins opposed in half of the U–U pairs at 4.08 Å and half at 5.88 Å)", "energy_meV_per_magnetic_atom": -70}, {"order": "spins opposed in all of the U–U pairs at 4.08 Å and half at 5.88 Å", "energy_meV_per_magnetic_atom": -3.6}, {"order": "parallel spins", "energy_meV_per_magnetic_atom": 0}, {"order": "spins opposed in none of the U–U pairs at 4.08 Å and all at 5.88 Å", "energy_meV_per_magnetic_atom": 36}]}, "measured": ["The measured magnetic order is antiferromagnetic, k = (0, 0, 1), at 5 K, by neutron diffraction, on a single crystal (Nakada et al., arXiv:1202.0369, 2012).", "The measured ordered moment of its U atoms is 2.2 ± 0.1 μB, at 5 K, by neutron diffraction, on a single crystal (Nakada et al., arXiv:1202.0369, 2012). In U the orbital moment opposes the spin and is often the larger, so the measured moment can't be compared with a calculated spin, and any nearness of the two is chance.", "A real order can be non-collinear, or repeat over a longer distance than any of the few arrangements that are calculated.", "An ordered moment that is measured by neutrons includes the orbital part, and in an antiferromagnet is lowered by zero-point fluctuations of the spins, while a calculated one is the spin within a sphere."], "ground_state": {"method": "r²SCAN", "program": "dft", "energy_above_hull_meV_per_atom": 0}, "notes_on_the_results": {"notes": ["By their coarse meshes of k-points, the list's energies can be several meV off.", "Spins are opposed in half of the U–U pairs at 4.10 Å and in all at 5.79 Å. The spins form alternating (101) layers, 3.8 Å apart.", "This is the lowest state found from five collinear starts. The list's distances and energies, per U, are from rougher runs with fewer k-points, on the structure relaxed from parallel spins. With the two compared states relaxed and with the full k-points, this state lies 69 meV per U below parallel spins. The list leaves out the state without moments, which lies at +846.", "In its magnetic order, a distortion strains the crystal by up to 0.7%, which is averaged out in the structure that is given."]}}